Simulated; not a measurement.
{"formula": "BiB3O6", "space_group": "Pca2_1", "property": "point defect", "of": {"defect": "Cl on O's site", "site": ["O", "4a", 0.2116, 0.3093, 0.5374]}, "method": {"name": "DD-RSH-CAM supercell at one k-point, with the atoms held where r²SCAN left them after a search in PBEsol, and corrected for its size", "program": "VASP 6.6.1, with our DFT code for the band gap and the permittivities, and pydefect 0.10.1 for the correction", "known_error": "Seventeen donors' levels were 0.19 eV from measured ones on average, but the six deeper than 0.1 eV were 0.4 off and the worst 1.7."}, "notes": ["The exact exchange is cut off at 7.0 Å, the radius of a sphere of the supercell's volume, but the nearest images lie only 8.9 Å apart. A bond's or an ion's electrons spread over an Å or two, so they partly exchange with their own copies, which lowers the valence band, and can put a level in DD-RSH-CAM too high in the gap by perhaps 0.2 eV.", "The remaining notes are on the crystal's structure and ground state.", "With spin–orbit coupling a gap in r²SCAN is usually too narrow, so it needn't be nearer the real one than the gap without."], "caution": "Some of these results are doubtful; see the notes after them.", "structure": {"cell": {"a": 18.464, "b": 4.461, "c": 4.288}, "sites": [["Bi", "4a", 0.1622, 0.1548, 0], ["B", "4a", 0.0016, 0.8245, 0.0808], ["B", "4a", 0.0723, 0.6717, 0.5529], ["B", "4a", 0.2128, 0.634, 0.5298], ["O", "4a", 0.0181, 0.8722, 0.7263], ["O", "4a", 0.0602, 0.3617, 0.628], ["O", "4a", 0.0679, 0.7365, 0.2231], ["O", "4a", 0.1458, 0.7572, 0.6621], ["O", "4a", 0.2116, 0.3093, 0.5374], ["O", "4a", 0.2244, 0.7466, 0.2114]], "relaxed_in": "r²SCAN", "starting_structure": "a calculated one from the Materials Project"}, "values": {"stable_charges": null, "transition_levels": null}, "ground_state": {"method": "r²SCAN", "program": "our DFT code", "energy_above_hull_meV_per_atom": 0, "magnetic_order": "none"}, "notes_on_the_results": {"notes": ["Charges from +1 to −1 were calculated, in a supercell of 160 atoms whose images lie 8.9 Å apart. There, at one mean-value k-point, away from Γ, VASP relaxed eleven defect structures with PBEsol, and then, with r²SCAN, the best at each charge that the defect held. A relaxation stops, often at its first step in the second functional, once it is predicted to gain under 4 meV more in the first or 8 meV in the second, and that gain is counted. One that runs out of steps may have up to 50 meV left. The size correction (after Kumagai and Oba) uses a static permittivity of 16 to 27 by axis. Of three sites it is on the one that is lowest at a charge of +1, by 0.66 and 1.31 eV in PBEsol. Its other charges were started only there, and on another site its levels may differ. Of the six sites that O has, only three were calculated.", "VASP then ran DD-RSH-CAM on three of the defect's structures and on the perfect cell, with the atoms held. Those are the states that were stable in r²SCAN or might become so, and the hybrid hasn't tested any other charge. The valence-band top is the perfect cell's highest level, moved by r²SCAN's step from its k-point to the true top, and the gap of 6.5 eV is DD-RSH-CAM's by our DFT code. These values leave out spin–orbit coupling, which narrows the ground state's gap by 1.05 eV. DD-RSH-CAM's share of exact exchange falls from 100% at short range to 24% at long range, which is the inverse of the crystal's electronic permittivity, and is half way between at 0.3 Å.", "Its levels in DD-RSH-CAM aren't settled, since the exact exchange reaches too far for a supercell of this shape.", "Counting from the valence-band top, the study from r²SCAN's energies, in HSE06's gap of 5.4 eV, has (+1/0) at 4.48 eV. That puts (+1/0) 0.89 eV below HSE06's conduction-band bottom. That study's energy at a charge of 0 isn't plain r²SCAN's, whose self-interaction tends to spread a carrier. The trapped electron's energy is taken from its orbital, as calculated in the same structure without that carrier.", "These further numbers aren't settled. By DD-RSH-CAM's own states, at +1 and 0, (+1/0) lies 1.02 eV below the conduction-band bottom.", "The remaining notes are on the crystal's structure and ground state.", "Without spin–orbit coupling, a wide gap in r²SCAN of an oxide of Bi is typically within about 10% of the measured edge of absorption."]}, "run_times": {"this_property": ["Our DFT code, r²SCAN DFPT permittivity and Born charges with their ground state (40 atoms, 30 k-points, further k-points of its own for the field's response): 37 s on 16 vCPUs (AMD EPYC).", "Our DFT code, RPA@r²SCAN dielectric matrix at one q-point with its ground state (40 atoms, 4 k-points, 1,473 empty bands, 150 eV screening cutoff): 1.9 min on 16 vCPUs (Intel Xeon).", "Our DFT code, DD-RSH-CAM single point (40 atoms, 18 k-points): 75 s on 16 vCPUs (Intel Xeon).", "Our DFT code, DD-RSH-CAM's screened stand-in single point with band energies (40 atoms, 18 k-points, bands at 5 k-points): 2.4 min on 16 vCPUs (Intel Xeon).", "Our DFT code, r²SCAN single point (40 atoms, 30 k-points): 19 s on 4 vCPUs (AMD EPYC).", "Our DFT code, HSE06 single point with band energies (40 atoms, 18 k-points, bands at 5 k-points): 3.0 min on 16 vCPUs (AMD EPYC).", "Our DFT code, r²SCAN single point with band energies (40 atoms, 50 k-points, bands at 4 k-points): 15 s on 16 vCPUs (AMD EPYC).", "Our DFT code, r²SCAN DFPT Γ-point phonons, permittivity and Born charges with their ground state (40 atoms, 30 k-points, further k-points of its own for the field's response): 2.3 min on 16 vCPUs (AMD EPYC).", "pydefect, finite-size charge corrections, 21 runs: 3 to 11 s each on 4 vCPUs (AMD EPYC), summing to 90 s.", "Its runs, timed or not, include those on the perfect crystal, and the semilocal search for the defect's structures."]}}